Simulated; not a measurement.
{"material": "amorphous In₅₅Ga₂₁Sn₁₄W₁₀ oxide", "nominal_atomic_percent": {"Ga": 7.72, "In": 20.22, "O": 63.24, "Sn": 5.15, "W": 3.68}, "how_its_cells_were_made": "The learned potential PET-MAD-S 1.6 cooled 6 melts of about 100 atoms (starting temperature 3100 to 3500 K) at 70 to 200 K/ps, with its pressure corrected to DFT's, to 45% of their starting temperature, and then to 300 K in a few ps. VASP, in r²SCAN+rVV10 without spin, then relaxed each glass's atoms and volume at 0 K. Springs kept the hot anions from pairing. So fast a quench leaves more disorder than a real glass has, and the composition may really crystallise or unmix.", "cell": "Number 4 of 6. One cell's values scatter about the glass's.", "atoms_in_the_cell": {"Ga": 8, "In": 20, "O": 64, "Sn": 5, "W": 4}, "structure": {"method": "A learned potential's quench, last relaxed in r²SCAN+rVV10 by our DFT code.", "cubic_cell_side_angstrom": 10.852, "positions_angstrom": {"Ga": [[5.52, 5.75, 10.43], [6.4, 9.48, 4.03], [3.35, 3.43, 9.41], [9.1, 1.94, 9.07], [6.52, 7.56, 6.11], [1.43, 3.66, 4.93], [9.27, 3.4, 5.66], [1.78, 0.59, 4.82]], "In": [[2.66, 2.44, 2.0], [5.12, 1.72, 4.23], [1.15, 9.16, 7.21], [9.52, 2.47, 2.62], [4.29, 10.0, 6.71], [3.35, 10.14, 2.58], [8.03, 10.78, 1.03], [3.14, 0.51, 9.74], [6.04, 1.76, 7.95], [0.9, 4.66, 0.03], [7.46, 4.9, 7.7], [10.53, 9.56, 2.78], [0.29, 0.23, 10.8], [6.1, 2.3, 0.52], [9.73, 7.72, 5.56], [0.81, 2.41, 7.71], [3.25, 6.72, 8.51], [5.52, 4.77, 2.67], [8.51, 5.02, 10.77], [3.04, 7.14, 1.49]], "O": [[9.26, 4.08, 8.88], [9.22, 1.72, 4.78], [7.7, 0.06, 7.61], [2.32, 0.67, 0.81], [10.4, 6.09, 10.1], [9.97, 4.23, 1.3], [8.26, 6.88, 1.02], [9.17, 6.19, 6.9], [7.68, 1.84, 1.86], [5.28, 10.71, 3.31], [0.94, 7.19, 8.12], [2.27, 6.94, 10.38], [3.0, 8.08, 3.36], [7.79, 7.96, 4.8], [7.11, 5.84, 9.45], [4.21, 5.01, 9.32], [5.14, 0.99, 6.26], [2.31, 10.66, 6.37], [4.63, 10.26, 8.81], [1.01, 3.3, 3.06], [7.35, 2.28, 9.47], [0.32, 9.06, 0.84], [4.29, 5.83, 4.35], [7.28, 9.07, 10.16], [9.05, 0.07, 9.92], [3.12, 1.25, 3.7], [0.94, 1.99, 5.57], [4.96, 7.48, 9.65], [1.25, 5.99, 1.68], [9.98, 10.08, 4.83], [5.19, 3.64, 7.3], [7.3, 5.74, 3.26], [5.73, 3.7, 4.58], [3.74, 9.09, 0.83], [7.42, 10.7, 5.08], [7.74, 3.23, 6.6], [6.59, 4.37, 0.71], [3.2, 8.17, 6.9], [9.71, 9.56, 7.11], [4.7, 2.11, 9.8], [0.01, 2.04, 9.75], [1.41, 4.4, 8.77], [4.72, 6.04, 1.26], [9.63, 8.38, 9.28], [0.01, 4.06, 6.48], [4.76, 2.79, 2.22], [2.67, 2.0, 8.38], [1.42, 10.29, 3.45], [9.81, 7.13, 3.36], [5.98, 0.07, 0.52], [3.23, 3.41, 5.34], [1.38, 9.83, 9.26], [3.21, 5.65, 6.62], [0.9, 8.03, 5.44], [2.56, 3.52, 0.26], [7.31, 8.28, 7.63], [6.03, 5.88, 6.47], [6.28, 8.19, 2.63], [9.76, 1.44, 7.32], [10.11, 0.64, 1.76], [8.49, 9.31, 2.47], [5.35, 8.77, 5.41], [1.32, 5.51, 4.54], [9.48, 4.17, 3.98]], "Sn": [[10.83, 5.32, 3.0], [10.65, 5.45, 8.07], [0.57, 7.91, 10.09], [5.31, 9.24, 10.46], [2.68, 7.04, 5.06]], "W": [[4.57, 4.54, 5.86], [8.95, 0.25, 5.92], [8.31, 9.39, 8.67], [7.89, 7.31, 2.68]]}}, "density": {"method": "The volume that VASP's r²SCAN+rVV10 gave after the learned potential's quench.", "known_error": "It was 4% from the measured density (root mean square) in 45 oxide glasses and dense films.", "g_per_cm3": 6.77}, "thermal_conductivity": {"method": "Calculated by the harmonic theory of Allen and Feldman, in r²SCAN+rVV10 without spin, by our plane-wave PAW DFT code. That relaxed the cell's atoms again at its volume, to 0.003 eV/Å, and found its force constants by perturbation theory, at 500 eV and Γ. They were interpolated to 4×4×4 wavevectors, with the long-ranged forces of the Born charges. A mode's diffusivity sums its couplings to the others by the heat flux, and we gave that sum's delta function a Gaussian's standard deviation of 1 meV, which is four spacings of the lower half of the modes. The modes have Bose–Einstein statistics, and the structure is frozen at every temperature. Anharmonicity, the long free paths of sound waves, any electrons' heat and a film's interfaces are left out.", "known_error": "It usually reads low, and it failed its check on films. For about 55 bulk oxide glasses at room temperature, it gave a median 0.8 of the measured value, and 0.65 to 1.1 for eight in ten. About a quarter of those were measured as diffusivities, which we multiplied by our own heat capacities. For 19 oxide and nitride films the median was 0.8 too, but that range was 0.5 to 1.6, and it predicted the changes between one laboratory's films no better than assuming none. In–Zn and In–Ga–Zn oxides read 0.45 to 0.75, and no oxide of Hf or Zr could be checked. Other temperatures are nearly unchecked, and the cold values can be much lower still, as Si₃N₄'s was at 100 K.", "at_300_k_w_per_m_k": 0.775, "along_x_y_and_z_at_300_k_w_per_m_k": [0.725, 0.788, 0.812], "by_temperature_w_per_m_k": {"100 K": 0.427, "150 K": 0.565, "200 K": 0.661, "250 K": 0.728, "300 K": 0.775, "400 K": 0.832, "500 K": 0.863, "600 K": 0.882}}, "dielectric_response": {"method": "Perturbation theory in r²SCAN+rVV10 by our DFT code, on a shifted 2×2×2 mesh, with the ions' part from the harmonic modes at Γ. One soft mode can dominate that part in a cell.", "known_error": "These weren't themselves checked against measurements. In 356 oxide cells both constants were a median 2% above those of a method in VASP, whose static constant erred by about 25% against measured oxides. That one was 1.6 to 1.8 times too high for five of nine films with much La or Zr, and only 0.4 to 0.6 of the four highest measured constants, those of Nb₂O₅, SrTa₂O₆, LaLuO₃ and a bismuth borate.", "electronic_dielectric_constant": 4.38, "static_dielectric_constant": 19.1, "mean_born_charges_e": {"Ga": 3.11, "In": 3.38, "O": -2.15, "Sn": 4.16, "W": 6.14}}, "notes_on_the_results": {"remarks": ["1 of the 6 melts showed Bragg peaks at first, and ended amorphous only when cooled again, faster."]}, "run_times": ["r²SCAN+rVV10 relaxation, perturbation theory with a field and Allen–Feldman sums in our DFT code (101 atoms): 660 s on 16 vCPUs (AMD EPYC)."]}